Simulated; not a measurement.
{"reaction": "InMe2(nPr) → InHMe2 + propene", "what": "β-Hydride elimination from nPr in dimethyl(propyl)indium, in the gas", "ligands": {"Me": "methyl", "nPr": "propyl"}, "about": "Each species is calculated as one uncharged molecule in vacuum, in its lowest form found, whatever its form in a real solid, liquid or vapour. Molecules are chosen to fill series, and some have never been made.", "series": ["β-Hydride elimination from nPr in MMe2(nPr), in the gas", "β-Hydride elimination from X in InMe2X, in the gas", "β-Hydride elimination from nPr in In(nPr)Z2, in the gas"], "method": {"program": "The DFT code, in Gaussian basis sets, with all electrons and scalar relativity (X2C).", "structures": "Shapes, conformers and spins were searched with the learned potential OrbMol-v2. The lowest few of each spin were then relaxed in PBE0-D3(BJ), which also gave the harmonic vibrations. That used x2c-TZVPPall on C and H, and the energies' basis on other atoms.", "energies": "Single points on those structures, each with a search for lower electronic states, in x2c-TZVPPall (quadruple zeta from K on) with added diffuse functions, and with no counterpoise correction. Open shells are unrestricted, and so is a singlet where that lowers it. Each species has the spin that is lowest in ωB97M-V, which is the main method. ωB97M(2) is a double hybrid.", "CCSD(T)": "On restricted Hartree–Fock orbitals, in x2c-TZVPPall, plus MP2's change on going to x2c-QZVPPall with added diffuse functions. Hf to Hg instead have cc-pwCVTZ-PP and cc-pwCVQZ-PP, with core potentials. The valence is correlated, with any shells just under it, and the rest is frozen. It isn't extrapolated to a complete basis.", "thermal_terms": "An ideal gas at 1 bar, of rigid rotors with PBE0-D3(BJ)'s unscaled harmonic vibrations. The entropy of modes under about 100 cm⁻¹ is damped by Grimme's formula. Only one conformer counts, so entropies and free energies of floppy molecules are rough. All the methods share these terms, and the spin–orbit shift.", "charges_and_bond_orders": "Intrinsic charges and spin populations come from the DFT code's own form of intrinsic atomic orbitals, and bond orders are Wiberg–Mayer indices in similar orbitals.", "spin_orbit_coupling": "Its shift is that of self-consistent two-component PBE0, in a triple-zeta basis with spin–orbit core potentials on heavy atoms. A light degenerate radical has its first-order lowering instead, and a free F, Cl or Br atom has its hydride's shift plus that lowering (an atom's from the DFT code's built-in PBE atom)."}, "check_against_measurements": "This kind of step is unchecked, as the check had no such case. On 16 measured enthalpies of reductive elimination (of H2, CH4, SiH4 or a halogen, mostly from groups 13 and 14), ωB97M-V is off by a mean of 11 kJ/mol (3.7%), and passes the marks that were set beforehand.", "check_of_the_search": "Of 139 random reactions that were searched again, with 2.5 times the effort and other random starts, 0 of 263 species and 2 of 32 saddles came out over 4 kJ/mol lower. The largest fall in a barrier was 41 kJ/mol (13%). The reaction enthalpies moved by a mean of 0.1 kJ/mol (0.04%). That leaves out 1 whose repeat hadn't ended.", "products_less_reactants": {"enthalpy_at_298_K_kJ_per_mol": {"ωB97M-V": 89.5, "PBE0-D3(BJ)": 100.2, "r²SCAN-D4": 92.0, "ωB97M(2)": 93.1, "CCSD(T)": 92.1}, "agreement": "The 5 values agree on its sign. They span 11 kJ/mol, or 12% of ωB97M-V's.", "its_parts_kJ_per_mol": {"ωB97M-V electronic energy": 107.3, "spin–orbit shift": 0.0, "PBE0-D3(BJ) zero-point energy": -19.0, "heating to 298 K": 1.3}, "PBE0-D3(BJ)_entropy_at_298_K_J_per_mol_K": 157, "ωB97M-V_Gibbs_energy_at_1_bar_kJ_per_mol": {"298 K": 43, "500 K": 8, "700 K": -26}, "D3(BJ)_dispersion's_part_of_PBE0's_value_kJ_per_mol": 11.2}, "barrier": {"path": "One step, in the reactant's spin, in which a hydrogen moves from the ligand's β carbon to the centre, through a four-membered ring. No other mechanism was searched, and one may be faster.", "search": "It's the lowest found in 16 tries with the learned potential OrbMol-v2, refined in PBE0-D3(BJ). Only the potential's own saddle, which lies close by, was followed downhill to both sides.", "check_against_measurements": "This reaction counts as unchecked, as the check had too few cases like it. A check on 9 measured activation energies (of β-hydride elimination from alkyls of B, Al and Ga, and of the decay of SiH4, Si2H6 and GeH4) missed its marks, as only 5 gave a saddle in PBE0. With ωB97M-V added for such saddles, 9 of the same cases give one, and ωB97M-V is off by a mean of 10 kJ/mol (6.3%), and most on Si2H6, whose saddle lies under its products. Its changes between like molecules are 83% off, and too few are clear for a verdict.", "from_the_separate_reactants_to_the_saddle_without_tunnelling": {"enthalpy_at_298_K_kJ_per_mol": {"ωB97M-V": 142.2, "PBE0-D3(BJ)": 137.4, "r²SCAN-D4": 123.7, "ωB97M(2)": 142.1, "CCSD(T)": 141.9}, "agreement": "The 5 values agree on its sign. They span 19 kJ/mol, or 13% of ωB97M-V's.", "its_parts_kJ_per_mol": {"ωB97M-V electronic energy": 156.1, "spin–orbit shift": 0.2, "PBE0-D3(BJ) zero-point energy": -12.2, "heating to 298 K": -1.9}, "PBE0-D3(BJ)_entropy_at_298_K_J_per_mol_K": -20, "ωB97M-V_Gibbs_energy_at_1_bar_kJ_per_mol": {"298 K": 148, "500 K": 151, "700 K": 152}, "D3(BJ)_dispersion's_part_of_PBE0's_value_kJ_per_mol": -1.8}, "saddle_in_PBE0-D3(BJ)": {"imaginary_wavenumber_cm⁻¹": 834, "breaking": [{"bond": "C–H", "length_Å": 1.684, "order": 0.31}, {"bond": "In–C", "length_Å": 2.377, "order": 0.46}], "forming": [{"bond": "In–H", "length_Å": 1.873, "order": 0.52}], "moving_hydrogen's_intrinsic_charge_e": -0.14, "centre's_intrinsic_charge_e": 0.82, "atoms_Å": "In 0.000 0.000 0.000; C -0.913 -1.393 1.356; H -0.406 -2.356 1.310; H -1.965 -1.536 1.109; H -0.840 -1.002 2.370; C 0.461 0.228 -2.086; H 0.990 1.168 -2.240; H 1.094 -0.592 -2.426; H -0.452 0.239 -2.680; C 1.409 3.151 0.540; C 1.123 1.881 1.283; C 1.952 0.757 1.126; H 1.697 2.944 -0.491; H 0.555 3.826 0.535; H 2.253 3.651 1.025; H -0.421 1.712 0.632; H 0.637 2.004 2.246; H 2.735 0.790 0.377; H 2.092 0.077 1.955"}}, "rates": {"method": "Transition-state theory for this one path, with no tunnelling or recrossing. It's capped where the step or its reverse would outrun the collisions of hard spheres 5 Å across. It's the forward rate alone, in the high-pressure limit, so a small molecule at a reactor's pressure can be far slower, and a surface far faster. The rates aren't checked against measurements, and an error of 10 kJ/mol changes one 8-fold at 300 °C. The methods share their entropies, whose error can be tenfold too, and isn't in the spread.", "200 °C": {"log10_of_the_rate_per_s": {"ωB97M-V": -3.6, "PBE0-D3(BJ)": -3.1, "r²SCAN-D4": -1.5, "ωB97M(2)": -3.6, "CCSD(T)": -3.6}, "spread_across_methods_in_powers_of_ten": 2.0, "in_ωB97M-V": {"set_by": "the saddle", "ΔH_kJ_per_mol": 142, "log10_of_the_prefactor_of_exp(−ΔH/RT)_per_s": 12.1}}, "300 °C": {"log10_of_the_rate_per_s": {"ωB97M-V": -0.7, "PBE0-D3(BJ)": -0.3, "r²SCAN-D4": 1.0, "ωB97M(2)": -0.7, "CCSD(T)": -0.7}, "spread_across_methods_in_powers_of_ten": 1.7, "in_ωB97M-V": {"set_by": "the saddle", "ΔH_kJ_per_mol": 142, "log10_of_the_prefactor_of_exp(−ΔH/RT)_per_s": 12.2}}, "400 °C": {"log10_of_the_rate_per_s": {"ωB97M-V": 1.3, "PBE0-D3(BJ)": 1.7, "r²SCAN-D4": 2.8, "ωB97M(2)": 1.3, "CCSD(T)": 1.4}, "spread_across_methods_in_powers_of_ten": 1.4, "in_ωB97M-V": {"set_by": "the saddle", "ΔH_kJ_per_mol": 142, "log10_of_the_prefactor_of_exp(−ΔH/RT)_per_s": 12.3}}}, "species": [{"species": "InMe2(nPr)", "name": "dimethyl(propyl)indium", "formula": "C5H13In", "spin": "singlet", "starts_relaxed": {"by the learned potential": 32, "by DFT, until clearly higher": 3}, "in_PBE0-D3(BJ)": {"bonds_to_the_centre": [{"ligand": "Me", "count": 2, "distances_Å": {"In–C": 2.168}, "bond_order": 0.84, "relaxed_force_constant_N_per_m": 182, "ligand's_intrinsic_charge_e": -0.34}, {"ligand": "nPr", "count": 1, "distances_Å": {"In–C": 2.177}, "bond_order": 0.83, "relaxed_force_constant_N_per_m": 176, "ligand's_intrinsic_charge_e": -0.3}], "angles_degrees": {"C–In–C": [119, 120, 122]}, "centre's_charge_e": {"intrinsic": 0.97, "Bader": 1.22}, "dipole_moment_D": 0.28, "highest_filled_level_eV": -6.61, "orbital_gap_eV": 5.76, "zero_point_energy_kJ_per_mol": 427.9, "entropy_at_298_K_J_per_mol_K": 445, "strongest_harmonic_infrared_bands_[cm⁻¹,km/mol]": [[695, 51], [733, 70], [3030, 52], [3048, 50], [3095, 63]], "atoms_Å": "In 0.000 0.000 0.000; C -1.421 -0.721 1.470; H -1.217 -1.763 1.721; H -2.432 -0.675 1.058; H -1.394 -0.126 2.383; C 0.304 -1.146 -1.811; H 1.127 -0.753 -2.408; H 0.510 -2.191 -1.569; H -0.605 -1.123 -2.417; C -0.891 3.211 1.107; C 0.500 2.717 1.467; C 1.109 1.834 0.387; H -1.588 2.375 0.988; H -1.302 3.870 1.875; H -0.877 3.766 0.165; H 0.452 2.172 2.415; H 1.144 3.585 1.655; H 1.196 2.383 -0.556; H 2.128 1.534 0.654"}}, {"species": "InHMe2", "name": "hydridodimethylindium", "formula": "C2H7In", "spin": "singlet", "starts_relaxed": {"by the learned potential": 16, "by DFT, until clearly higher": 1}, "in_PBE0-D3(BJ)": {"bonds_to_the_centre": [{"ligand": "H", "count": 1, "distances_Å": {"In–H": 1.738}, "bond_order": 0.9, "relaxed_force_constant_N_per_m": 178, "ligand's_intrinsic_charge_e": -0.2}, {"ligand": "Me", "count": 2, "distances_Å": {"In–C": 2.158}, "bond_order": 0.87, "relaxed_force_constant_N_per_m": 190, "ligand's_intrinsic_charge_e": -0.33}], "angles_degrees": {"C–In–C": [120], "C–In–H": [119, 121]}, "centre's_charge_e": {"intrinsic": 0.86, "Bader": 1.19}, "dipole_moment_D": 0.58, "highest_filled_level_eV": -7.2, "orbital_gap_eV": 5.99, "zero_point_energy_kJ_per_mol": 199.5, "entropy_at_298_K_J_per_mol_K": 337, "strongest_harmonic_infrared_bands_[cm⁻¹,km/mol]": [[330, 43], [450, 137], [707, 136], [740, 63], [1764, 290]], "atoms_Å": "In 0.000 0.000 0.000; H -0.787 -0.810 -1.321; C -1.087 1.377 1.258; H -1.017 1.059 2.300; H -0.637 2.370 1.189; H -2.137 1.447 0.980; C 2.093 -0.374 0.373; H 2.431 0.105 1.291; H 2.689 0.008 -0.460; H 2.279 -1.447 0.442"}}, {"species": "propene", "name": "propene", "formula": "C3H6", "smiles": "C=CC", "spin": "singlet"}], "run_times": ["search over shapes, conformers and spins, with the learned potential OrbMol-v2, 3 runs (9 to 19 atoms): 18 to 110 s each on 4 vCPUs (AMD EPYC).", "PBE0-D3(BJ) relaxations and vibrations, in the DFT code (19 atoms): 263 s on 8 vCPUs (AMD EPYC).", "single points in four functionals, with PBE0's charges and bond orders, in the DFT code, 2 runs (19 atoms): 105 to 115 s each on 8 vCPUs (AMD EPYC).", "PBE0-D3(BJ) relaxations and vibrations, in the DFT code, 2 runs (9 to 10 atoms): 12 to 87 s each on 4 vCPUs (AMD EPYC).", "single points in four functionals, with PBE0's charges and bond orders, in the DFT code, 2 runs (9 to 10 atoms): 27 to 69 s each on 4 vCPUs (AMD EPYC).", "PBE0 single points without and with spin–orbit coupling, in the DFT code, 2 runs (19 atoms): 9 to 11 s each on 8 vCPUs (AMD EPYC).", "CCSD(T) in a triple-zeta basis, and MP2 in a quadruple-zeta one, in the DFT code, 2 runs (19 atoms): 199 to 245 s each on 16 vCPUs (AMD EPYC, Intel Xeon).", "PBE0 single points without and with spin–orbit coupling, in the DFT code, 2 runs (9 to 10 atoms): 4 to 8 s each on 4 vCPUs (AMD EPYC).", "CCSD(T) in a triple-zeta basis, and MP2 in a quadruple-zeta one, in the DFT code, 2 runs (9 to 10 atoms): 7 to 32 s each on 8 vCPUs (AMD EPYC).", "search for the saddle point, with the learned potential OrbMol-v2 (19 atoms): 426 s on 4 vCPUs (AMD EPYC).", "PBE0-D3(BJ) saddle search and vibrations, in the DFT code (19 atoms): 107 s on 8 vCPUs (AMD EPYC)."]}